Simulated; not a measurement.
{"material": "TaGe₂ on CdS(000-1)", "family": "semiconductors under one contact", "design": {"semiconductor": "CdS", "face": "(000-1)", "contact": "TaGe2"}, "name": "TaGe₂ on CdS(000-1)", "semiconductor": "CdS", "semiconductor_face": "(000-1)", "contact": "TaGe2", "contact_structure": "CrSi₂ type", "contact_space_group": "P6_222", "spin": "none, so any magnetic order is left out", "terminating_element": null, "segregated_element": null, "method": "Periodic cells of alternating semiconductor and contact, each with two interfaces and its own orientation of the contact, which takes the strain. The learned potential PET-MAD chose each cell's endings and arrangement. Our DFT code then relaxed all but the semiconductor's middle in r²SCAN (PAW, 480 eV). A barrier joins r²SCAN's Fermi level to the bulk's HSE06 band edges through the electrostatic potential in that middle, with spin–orbit coupling in the valence edge. It is the named face's, and the interface energy is the mean of that face's and the opposite one's. The interface energy is against the bulk semiconductor and the strained contact, whose strain energy is the learned potential's, at the chemical potentials given, which are in the middle of any range that is left free, and against the pure element for any added atoms. That with no reservoir has each cell at the potentials that favour it least, of those that the two crystals allow. A relaxation has settled once its forces are under 0.12 eV/Å and the next step promises under 0.03 eV, or once they are under 0.35 eV/Å and two steps have gained under 0.03 eV.", "check_against_measurements": {"summary": "The calculated electron barriers were compared with 84 published values, for cleanly laid metals and a few silicides on 16 semiconductors, and their difference between two semiconductors under one contact was 0.42 eV off (root mean square), or 0.38 eV without two partly finished cases. Diamond, SiC, GaN and ZnO were then set aside, as their barriers had been 0.6 to 1.2 eV off in separate checks of changing the contact, and on the other eleven it was 0.30 eV off, against 0.58 eV for predicting none, with barriers that were 0.16 eV too low on average, and nearly 0.4 eV on ZnS, ZnTe and CdTe. The difference between two contacts on one III–V crystal was worse than predicting none, and so was that between two nitrides or other such compounds on Si or Ge. On Ge, counting a later comparison, six of the seven contacts that were calculated under 0.35 eV measure 0.49 to 0.60. The ordered alloys, InAs, GaSb, AlSb, AlP, BP, BAs, BeTe, CdSe, the polar faces of CdS, compound contacts on any of these but Si and Ge, hole barriers, interface energies and the effect of changing the face are unchecked.", "properties": {"electron barrier": {"bar": "missed, with an error in a change of 0.42 eV, against a bar of 0.40 and 1.50 for predicting no change, once two partly finished cases are counted", "least_change_taken_as_resolved": "0.45 eV"}}, "failed": {"a barrier's change between two contacts on one III–V crystal": "an error in a change of 0.22 eV, against a bar of 0.40 and 0.17 for predicting no change", "a barrier's change between two nitrides or other such compounds on Si or Ge": "an error in a change of 0.36 eV, against a bar of 0.40 and 0.26 for predicting no change"}}, "notes": ["with one cell, the barrier is that of the arrangement found, and another search could give a different one", "on this polar face the barrier is rough, as the potential's slope in the semiconductor's middle is followed in a straight line to the face", "every interface is clean and at 0 K; the search lets the outer 3 to 4 Å of each crystal mix, which for a reactive metal can take up most or all of the contact, as that may be only 11 Å thick", "the search is short and can miss the lowest arrangement, and the barriers have no image lowering or band bending", "the k-mesh is shifted to leave out the zone's centre, so states at a band's very edge aren't sampled; a negative barrier means that the Fermi level lies in the band, and its size is rough", "VASP supplied the band edges' small steps from the k-mesh to the true extrema, and the spin–orbit shift", "the search could add or remove outer atoms, so the element that meets the contact needn't be the one that usually ends this face"], "caution": "Some of these results are doubtful; see the notes after them.", "electron_barrier_eV": 0.12, "hole_barrier_eV": 2.04, "hse06_band_gap_eV": 2.16, "interface_energy_J_per_m2": 1.09, "interface_energy_with_no_reservoir_J_per_m2": 1.56, "values_are": "means over the cells", "cells_without_a_result": 0, "barrier_standard_error_eV": 0.14, "barrier_standard_error_is": "from the 0.14 eV by which such a contact's cells usually scatter", "chemical_potentials_against_the_elements_eV": {"Cd": -0.81, "S": -0.81, "Ta": -0.3, "Ge": -0.15}, "cells": [{"contact_face": "(0001)", "contact_strains_percent": [-3.1, -3.1], "area_angstrom2": 60.2, "formula": "Cd28Ge42S32Ta22", "electron_barrier_eV": 0.12, "hole_barrier_eV": 2.04, "interface_energy_J_per_m2": 1.09, "rough_electron_barrier_at_the_opposite_face_eV": -0.06, "k_mesh": [4, 4, 1], "largest_force_eV_per_angstrom": 0.226, "relaxation_settled": true, "thickest_mixed_layer_angstrom": 0.0, "contact_atoms": 64, "contact_atoms_over_3.6_angstrom_from_the_semiconductors": 45, "structure_from_the_learned_potential": {"lattice_angstrom": [[8.341, 0.0, 0.0], [4.17, 7.223, 0.0], [0.855, 1.918, 42.045]], "species": ["Ge", "Ge", "Ge", "Ta", "Ge", "Ta", "Ta", "Ge", "Ge", "Ta", "Ge", "Ge", "Ta", "Ge", "Ge", "Ge", "Ge", "Ta", "Ta", "S", "S", "S", "S", "Cd", "Cd", "Cd", "S", "Cd", "S", "S", "S", "Cd", "Cd", "Cd", "Cd", "S", "S", "S", "S", "Cd", "Cd", "Cd", "Cd", "S", "S", "S", "S", "Cd", "Cd", "Cd", "Cd", "S", "S", "S", "S", "Cd", "Cd", "Cd", "Cd", "S", "S", "S", "S", "Cd", "Cd", "Cd", "Cd", "S", "S", "S", "S", "Cd", "Cd", "Cd", "Cd", "S", "S", "S", "S", "Ge", "Ge", "Ge", "Ge", "Ge", "Ta", "Ta", "Ta", "Ge", "Ge", "Ge", "Ge", "Ge", "Ge", "Ge", "Ta", "Ta", "Ta", "Ta", "Ta", "Ta", "Ge", "Ge", "Ge", "Ge", "Ge", "Ge", "Ge", "Ge", "Ge", "Ta", "Ta", "Ta", "Ge", "Ge", "Ge", "Ge", "Ge", "Ge", "Ge", "Ge", "Ge", "Ta", "Ta", "Ta"], "cartesian_positions_angstrom": [[5.481, 1.581, -15.875], [11.02, 6.408, -15.864], [6.879, 4.062, -15.814], [4.08, 4.0, -15.89], [9.632, 3.938, -15.807], [8.248, 1.593, -15.904], [8.251, 6.41, -15.89], [2.645, 1.617, -15.758], [5.513, 6.378, -15.754], [6.128, 2.804, -13.632], [4.723, 0.408, -13.67], [7.612, 0.366, -13.687], [10.375, 5.195, -13.604], [8.933, 2.842, -13.48], [3.381, 2.829, -13.496], [4.78, 5.18, -13.485], [7.576, 5.143, -13.48], [1.988, 0.385, -13.348], [6.189, 0.395, -11.568], [3.607, 0.229, -11.358], [8.715, 0.56, -11.32], [5.972, 2.778, -11.219], [10.44, 5.224, -11.162], [10.441, 3.846, -8.942], [4.359, 7.218, -8.833], [8.164, 7.243, -8.822], [6.26, 1.029, -8.135], [6.282, 3.498, -8.767], [8.274, 4.844, -8.058], [2.088, 1.456, -8.037], [4.266, 4.843, -8.049], [6.256, 1.204, -5.5], [8.341, 4.816, -5.5], [2.085, 1.204, -5.5], [4.17, 4.816, -5.5], [0.0, 0.0, -4.666], [10.426, 3.612, -4.666], [8.341, 7.223, -4.666], [6.256, 3.612, -4.666], [0.0, 0.0, -2.112], [10.426, 3.612, -2.112], [8.341, 7.223, -2.112], [6.256, 3.612, -2.112], [6.256, 1.204, -1.277], [8.341, 4.816, -1.277], [2.085, 1.204, -1.277], [4.17, 4.816, -1.277], [6.256, 1.204, 1.277], [8.341, 4.816, 1.277], [2.085, 1.204, 1.277], [4.17, 4.816, 1.277], [0.0, 0.0, 2.112], [10.426, 3.612, 2.112], [8.341, 7.223, 2.112], [6.256, 3.612, 2.112], [0.0, 0.0, 4.666], [10.426, 3.612, 4.666], [8.341, 7.223, 4.666], [6.256, 3.612, 4.666], [6.256, 1.204, 5.5], [8.341, 4.816, 5.5], [2.085, 1.204, 5.5], [4.17, 4.816, 5.5], [2.132, 1.282, 8.018], [8.224, 4.799, 8.025], [6.303, 1.14, 8.024], [4.182, 4.807, 8.073], [8.343, 7.218, 8.874], [10.352, 3.683, 8.851], [0.097, 0.026, 8.856], [6.223, 3.51, 8.931], [4.182, 0.037, 11.385], [10.097, 3.918, 11.364], [0.404, 0.144, 11.376], [6.131, 3.177, 11.489], [4.142, 4.841, 11.774], [7.87, 4.879, 12.34], [6.47, 0.738, 12.376], [2.344, 1.609, 12.35], [4.045, 4.912, 14.108], [5.312, 2.829, 14.686], [5.601, 7.006, 14.771], [9.844, 4.679, 14.79], [8.346, 2.293, 14.815], [7.144, 4.752, 14.826], [2.737, 2.215, 14.835], [6.976, -0.027, 14.843], [4.286, -0.023, 14.862], [3.565, 5.853, 17.016], [6.294, 1.186, 17.029], [6.307, 5.931, 17.052], [2.184, 3.555, 17.055], [7.708, 3.474, 17.07], [3.527, 1.064, 17.095], [0.764, 1.088, 17.127], [9.103, 5.918, 17.139], [4.932, 3.515, 17.25], [9.108, 3.513, 19.36], [4.941, 5.916, 19.376], [4.932, 1.114, 19.37], [2.166, 1.079, 19.376], [6.373, 3.494, 19.405], [10.541, 5.911, 19.344], [7.692, 5.942, 19.373], [7.672, 1.11, 19.341], [3.5, 3.532, 19.408], [8.39, 2.295, 21.636], [4.22, 4.714, 21.653], [8.387, 7.123, 21.646], [2.846, 2.304, 21.651], [7.026, 4.719, 21.66], [11.193, 7.123, 21.65], [9.828, 4.723, 21.64], [5.655, 7.123, 21.658], [5.655, 2.311, 21.654], [7.701, 3.491, 23.91], [3.518, 5.889, 23.929], [3.517, 1.083, 23.926], [2.183, 3.534, 23.92], [6.353, 5.948, 23.934], [6.342, 1.118, 23.917], [9.106, 5.921, 23.929], [0.766, 1.105, 23.94], [4.929, 3.51, 23.934]]}, "structure_relaxed_in_r2scan": {"lattice_angstrom": [[8.341, 0.0, 0.0], [4.17, 7.223, 0.0], [0.848, 1.91, 42.211]], "species": ["Ge", "Ge", "Ge", "Ta", "Ge", "Ta", "Ta", "Ge", "Ge", "Ta", "Ge", "Ge", "Ta", "Ge", "Ge", "Ge", "Ge", "Ta", "Ta", "S", "S", "S", "S", "Cd", "Cd", "Cd", "S", "Cd", "S", "S", "S", "Cd", "Cd", "Cd", "Cd", "S", "S", "S", "S", "Cd", "Cd", "Cd", "Cd", "S", "S", "S", "S", "Cd", "Cd", "Cd", "Cd", "S", "S", "S", "S", "Cd", "Cd", "Cd", "Cd", "S", "S", "S", "S", "Cd", "Cd", "Cd", "Cd", "S", "S", "S", "S", "Cd", "Cd", "Cd", "Cd", "S", "S", "S", "S", "Ge", "Ge", "Ge", "Ge", "Ge", "Ta", "Ta", "Ta", "Ge", "Ge", "Ge", "Ge", "Ge", "Ge", "Ge", "Ta", "Ta", "Ta", "Ta", "Ta", "Ta", "Ge", "Ge", "Ge", "Ge", "Ge", "Ge", "Ge", "Ge", "Ge", "Ta", "Ta", "Ta", "Ge", "Ge", "Ge", "Ge", "Ge", "Ge", "Ge", "Ge", "Ge", "Ta", "Ta", "Ta"], "cartesian_positions_angstrom": [[5.516, 1.577, -15.978], [11.031, 6.407, -15.97], [6.893, 4.051, -15.904], [4.106, 3.99, -16.066], [9.662, 3.94, -15.896], [8.264, 1.585, -16.042], [8.284, 6.408, -16.039], [2.667, 1.616, -15.849], [5.54, 6.364, -15.848], [6.184, 2.789, -13.684], [4.734, 0.406, -13.747], [7.653, 0.354, -13.759], [10.372, 5.194, -13.653], [8.969, 2.79, -13.585], [3.41, 2.858, -13.634], [4.801, 5.128, -13.627], [7.587, 5.193, -13.579], [2.018, 0.379, -13.346], [6.208, 0.391, -11.648], [3.656, 0.451, -11.293], [8.737, 0.403, -11.287], [6.244, 2.784, -11.291], [10.316, 5.205, -11.238], [10.419, 3.84, -9.008], [4.358, 7.219, -8.803], [8.12, 7.197, -8.82], [6.232, 1.004, -8.112], [6.238, 3.46, -8.815], [8.244, 4.8, -8.047], [2.076, 1.469, -7.998], [4.238, 4.811, -8.049], [6.256, 1.204, -5.5], [8.341, 4.816, -5.5], [2.085, 1.204, -5.5], [4.17, 4.816, -5.5], [0.0, 0.0, -4.666], [10.426, 3.612, -4.666], [8.341, 7.223, -4.666], [6.256, 3.612, -4.666], [0.0, 0.0, -2.112], [10.426, 3.612, -2.112], [8.341, 7.223, -2.112], [6.256, 3.612, -2.112], [6.256, 1.204, -1.277], [8.341, 4.816, -1.277], [2.085, 1.204, -1.277], [4.17, 4.816, -1.277], [6.256, 1.204, 1.277], [8.341, 4.816, 1.277], [2.085, 1.204, 1.277], [4.17, 4.816, 1.277], [0.0, 0.0, 2.112], [10.426, 3.612, 2.112], [8.341, 7.223, 2.112], [6.256, 3.612, 2.112], [0.0, 0.0, 4.666], [10.426, 3.612, 4.666], [8.341, 7.223, 4.666], [6.256, 3.612, 4.666], [6.256, 1.204, 5.5], [8.341, 4.816, 5.5], [2.085, 1.204, 5.5], [4.17, 4.816, 5.5], [2.143, 1.274, 8.025], [8.194, 4.782, 8.04], [6.269, 1.158, 8.038], [4.166, 4.8, 8.1], [8.334, 7.201, 8.896], [10.33, 3.668, 8.843], [0.081, 0.041, 8.805], [6.199, 3.509, 8.962], [4.199, -0.007, 11.438], [10.073, 3.909, 11.382], [0.451, 0.199, 11.323], [6.017, 3.192, 11.596], [4.088, 4.913, 11.613], [7.855, 4.844, 12.33], [6.507, 0.722, 12.341], [2.371, 1.602, 12.329], [4.007, 5.032, 13.943], [5.208, 3.029, 14.532], [5.587, 7.016, 14.828], [9.846, 4.671, 14.803], [8.348, 2.285, 14.839], [7.142, 4.752, 14.841], [2.759, 2.196, 14.852], [6.949, 0.008, 14.734], [4.304, -0.024, 14.887], [3.564, 5.84, 16.981], [6.348, 1.155, 17.018], [6.301, 5.898, 17.091], [2.228, 3.553, 17.067], [7.696, 3.447, 17.073], [3.564, 1.071, 17.107], [0.83, 1.121, 17.174], [9.098, 5.872, 17.172], [4.956, 3.479, 17.228], [9.126, 3.497, 19.374], [4.951, 5.912, 19.428], [4.958, 1.085, 19.402], [2.204, 1.058, 19.407], [6.375, 3.466, 19.407], [10.563, 5.884, 19.352], [7.697, 5.932, 19.391], [7.692, 1.108, 19.358], [3.534, 3.535, 19.404], [8.413, 2.284, 21.65], [4.23, 4.693, 21.673], [8.413, 7.099, 21.672], [2.868, 2.294, 21.677], [7.036, 4.704, 21.673], [11.217, 7.106, 21.657], [9.838, 4.712, 21.655], [5.67, 7.118, 21.68], [5.671, 2.298, 21.664], [7.706, 3.471, 23.941], [3.521, 5.871, 23.954], [3.529, 1.065, 23.968], [2.206, 3.522, 23.961], [6.382, 5.939, 23.957], [6.373, 1.109, 23.943], [9.123, 5.902, 23.983], [0.785, 1.097, 23.973], [4.949, 3.491, 23.968]]}}], "notes_on_the_results": {"notes": ["in cell 1 the two interfaces together are rich in the semiconductor's anions, as the search could choose among a face's endings and add atoms; a real contact with fewer to draw on could have another barrier", "at electron barriers under 0.18 eV the Fermi level is inside r²SCAN's own conduction band, whose electrons may hold the barrier up", "the search could add or remove atoms at the chemical potentials given, as if from a reservoir, and the interface energy includes what that gained; had the two crystals been their only source, with pure elements left over, the same cells would give 1.56 J/m², or less if those elements reacted in turn", "the calculated gap is 0.2 to 0.4 eV narrower than the measured one"]}, "run_times": ["structure search with the learned potential PET-MAD (124 atoms): 1,017 s on 16 vCPUs (AMD EPYC).", "r²SCAN relaxation in our DFT code (124 atoms): 385 s on 16 vCPUs (Intel Xeon).", "r²SCAN single point in our DFT code (124 atoms): 827 s on 16 vCPUs (Intel Xeon)."]}